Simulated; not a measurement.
{"property": "formation energy and charge levels of a defect in a 2D semiconductor or insulator", "host": "monolayer HfS₂ (1T)", "formula": "HfS2", "defect": "an adatom of Li", "symbol": "Li_ad", "series": ["Adatoms on monolayer HfS₂, with what is put in changing", "Monolayers with Li as an adatom, with the host changing"], "method": "Plane-wave PAW DFT in our DFT code, on a free-standing monolayer that repeats only in its plane, with no symmetry and no vibrations. r²SCAN+rVV10 made 76 rough relaxations in a cell of 36 sites at one k-point, from different sites, remade bonds, random moves and net spins, and from the lowest neutral shapes among 120 relaxations in the learned potential PET-MAD and in another. r²SCAN+rVV10 relaxed the lowest few at each charge in the main cell of 108 sites at Γ, and HSE06, which has no dispersion here, relaxed the lowest few of those, and each charge's shape at the next. r²SCAN+rVV10 also tried HSE06's lowest. rev-vdW-DF2 relaxed only r²SCAN+rVV10's lowest, or failing that HSE06's. Each of these three functionals has its own lattice, which is held. Forces were brought under 0.025 eV/Å. The charges from −2 to +2 were tried. The screened hybrid is a single point on HSE06's structure. It is r²SCAN with a share of exact exchange that follows the sheet's calculated screening, from 10% at short range to 100% at long range. Spin–orbit coupling is only in the values that name it, which are single points with any moment along the normal. Each listed charge's lowest state in the main cell was tested by our DFT code's search for lower electronic states. A charged cell is corrected to a lone defect by our own form of the dielectric-slab correction (after Komsa and others, Phys. Rev. X 4, 031044), with r²SCAN+rVV10's static polarisabilities and the far atoms' potentials. The large cell has 192 sites.", "lab_check_and_known_error": "This kind missed its lab check for levels, sites and ionisation energies, and passed it for the type of doping. The levels were measured by tunnelling in Mo and W dichalcogenides on substrates, while these sheets are free, and are themselves uncertain by 0.1 to 0.35 eV. With spin–orbit shifts added, HSE06's one-electron levels missed 21 measured depths by 0.30 eV on average (14% of the gap, against a mark of 10%), mostly by being shallower, and ordered 87% of clearly different pairs rightly. Its charge transition levels missed 12 by 0.29 eV (15%), the screened hybrid's by 0.27 (14%), and both ordered only 55% rightly. HSE06 had the measured type of doping in 24 of 26 cases, and the site, shape or spin in 10 of 14, some of them measured on thicker crystals, and two hosts' ionisation energies missed by 3% on average. Before doubtful measurements were set aside those were 25 of 29, 10 of 15 and, for three hosts, 6%. No formation energy was checked against a measurement. In r²SCAN+rVV10, and mostly in Mo and W dichalcogenides, a cell about twice as large moved formation energies and levels by 0.02 eV on average (under 1% of the mean energy or gap), though a shallow carrier's can move by 0.2. In that functional VASP repeated 49 formation energies to 0.02 eV on average (0.7% of their mean size), and 99 levels to under 0.01 eV (0.3% of the gap). In 59 cases from across this kind, a search with three times the starts found an HSE06 state that was over 0.1 eV lower (4% of a typical gap) at 10 of 195 charges, by up to 0.85 eV, though at none in a Mo or W dichalcogenide.", "definitions": "A defect counts as named while its guests stay near their sites and no other atom leaves its own by most of a bond. Other defects of the same atoms, such as swaps, weren't searched in full. Charge transition levels are thermodynamic, between the lowest shapes and spins found at each charge, and include the weakly screened energy of charging a sheet in vacuum. Of the band gaps, only the screened hybrid's and G₀W₀'s have that energy too, so a level just beyond another method's edge (a negative depth) can be inside a free sheet's gap. The screened hybrid's depths can be a few tenths of an eV too large, as its gap is mostly wider than G₀W₀'s and lacks spin–orbit coupling. A substrate or a dielectric would narrow the gap, and make donors and acceptors shallower. A carrier spreads over the cell if its mean weight on the outer half of the atoms is over 60% of that on all. A charge that is only such a carrier isn't counted, and a method that doesn't hold a charge has no value for its levels. A defect that is positive at mid-gap acts as a donor, and one that is negative as an acceptor, while a neutral one may still be a deep trap. There two charges are given where a level lies within 0.1 eV, and a neutral defect's spread carrier counts as given up. The screening length is 2π times the in-plane polarisability. One-electron levels are Kohn–Sham eigenvalues above that method's valence band, aligned by the far atoms with no charge correction. They're among the ten bands on either side of the last filled one, less those that spread over the cell. Without spin or spin–orbit coupling each holds two electrons. HSE06's solid reservoirs have r²SCAN+rVV10's cells, which are scaled to its own minimum unless they hold layers, chains or molecules. In a limit that is rich in one of the host's elements, the monolayer sets the other's, and no further compound is considered. A method in which the monolayer is unstable against its elements has no such limits. Heights count from the bent sheet, and nearest atoms are in Å from the defect's middle, with z along the normal. Moments are Hirshfeld's. A small v is a vacancy.", "notes": ["At the charge +2, r²SCAN+rVV10 didn't hold a further hole at the defect.", "At the charge -1, r²SCAN+rVV10 didn't hold a further electron at the defect.", "At the charge -2, r²SCAN+rVV10 didn't hold a further electron at the defect."], "host_values": {"lattice_constants_Å": {"HSE06": [3.649], "r²SCAN+rVV10": [3.633], "rev-vdW-DF2": [3.629]}, "bonds_in_HSE06_Å": {"Hf–S": [2.55]}, "band_gap_eV": {"HSE06": 2.18, "screened hybrid": 3.05, "r²SCAN+rVV10": 1.63, "rev-vdW-DF2": 1.22, "r²SCAN+rVV10 with spin–orbit coupling": 1.56, "G₀W₀ from r²SCAN, on HSE06's structure": 3.04}, "valence_band_from_the_vacuum_eV": {"HSE06": -7.06, "screened hybrid": -7.5, "r²SCAN+rVV10": -6.71, "rev-vdW-DF2": -6.52, "r²SCAN+rVV10 with spin–orbit coupling": -6.64}, "static_screening_length_in_r²SCAN+rVV10_Å": 101.8, "carriers_trapped_by_the_perfect_sheet": {"about": "In the same cells and methods, the sheet with no defect was searched for a pair of holes or of electrons that traps itself, from joined atoms and broken bonds, and in HSE06 for a single carrier, from a few distortions. A positive depth means that they are lower trapped than in the band, and a negative one that the state is metastable. No barrier to trapping was calculated, and none of this was checked against a measurement.", "states": [{"carriers": "two holes", "structure_in_HSE06": "Of the host's atoms, these have drawn together: S–S from 3.65 to 2.09 Å. Of the host's atoms, these have drawn apart: Hf–S from 2.55 to 3.66 Å (×2). The sheet bends by 0.2 Å across the cell.", "transition": "(+2/0)", "above_the_valence_band_eV": {"HSE06": -0.27, "screened hybrid": 0.06, "r²SCAN+rVV10": -0.7}}]}, "formation_energy_eV_per_formula_unit": {"HSE06": -5.32, "r²SCAN+rVV10": -5.21, "rev-vdW-DF2": -4.72}}, "formation_energy_when_neutral_eV": {"caution": "Some of these results are doubtful; see the notes after them.", "from bcc Li": {"HSE06": -1.03, "r²SCAN+rVV10": -1.24, "rev-vdW-DF2": -1.31, "r²SCAN+rVV10 in the large cell": -1.22}, "notes_on_the_results": {"caution": ["A carrier spreads over the cell, so this value depends on the cell's size. In r²SCAN+rVV10 it moves by +0.06 eV from Γ to the zone's boundary."]}}, "energy_released_as_the_free_neutral_atom_joins_the_sheet_eV": {"HSE06": 2.59, "r²SCAN+rVV10": 2.86, "rev-vdW-DF2": 2.87, "r²SCAN+rVV10 in the large cell": 2.84}, "charge_with_the_Fermi_level_at_mid_gap": {"HSE06": "+1", "screened hybrid": "+1", "r²SCAN+rVV10": "+1", "rev-vdW-DF2": "+1"}, "charges_stable_within_the_gap": {"HSE06": [1, 0], "screened hybrid": [1, 0]}, "charge_transition_levels": [{"transition": "(+1/0)", "caution": "Some of these results are doubtful; see the notes after them.", "from_the_vacuum_eV": {"HSE06": -5.14, "screened hybrid": -5.11, "r²SCAN+rVV10": -5.31, "rev-vdW-DF2": -5.51, "r²SCAN+rVV10 with spin–orbit coupling": -5.3, "r²SCAN+rVV10 in the large cell": -5.29}, "above_the_valence_band_eV": {"HSE06": 1.92, "screened hybrid": 2.39, "r²SCAN+rVV10": 1.4, "rev-vdW-DF2": 1.0, "r²SCAN+rVV10 with spin–orbit coupling": 1.34, "r²SCAN+rVV10 in the large cell": 1.42}, "below_the_conduction_band_eV": {"HSE06": 0.27, "screened hybrid": 0.67, "r²SCAN+rVV10": 0.23, "rev-vdW-DF2": 0.22, "r²SCAN+rVV10 with spin–orbit coupling": 0.22, "r²SCAN+rVV10 in the large cell": 0.2}, "notes_on_the_results": {"caution": ["A carrier spreads over the cell, so this is a shallow, band-like level whose depth is mostly set by the cell's size, above all in the screened hybrid. In r²SCAN+rVV10 it moves by +0.05 eV from Γ to the zone's boundary."]}}], "agreement_of_the_methods": "HSE06, r²SCAN+rVV10 and rev-vdW-DF2 agree on the sign of the formation energy from the elements, and span 0.28 eV, or 21% of the largest. HSE06, screened hybrid, r²SCAN+rVV10 and rev-vdW-DF2 agree on its charge at mid-gap. From the vacuum, the 4 functionals' (+1/0) levels span 0.40 eV, or 18% of HSE06's gap.", "states": [{"charge": 1, "method": "HSE06", "net_spin_μB": 0, "structure": "One Li lies 1.26 Å beyond the sheet's outer plane of atoms, in line with a site of S on the sheet's far side along the normal, with 3 S at 2.42 Å and 3 Hf at 3.51 Å.", "Bader_charges_e": ["Li +0.91"], "one_electron_levels_in_the_gap_eV": {"HSE06": [], "r²SCAN+rVV10 with spin–orbit coupling": []}, "charge_correction_eV": 0.57, "nearest_atoms": ["Li 0.00 0.00 2.61", "S 1.79 1.04 1.35", "S 0.00 -2.07 1.35", "S -1.79 1.04 1.36", "Hf 1.85 -1.07 -0.17", "Hf 0.00 2.15 -0.17", "Hf -1.86 -1.07 -0.17"], "next_states_found": [{"higher_by_eV": {"HSE06": 0.07}, "net_spin_μB": 0, "structure": "One Li lies 1.38 Å beyond the sheet's outer plane of atoms, in line with a site of Hf along the normal, with 3 S at 2.46 Å and 1 Hf at 3.08 Å."}]}, {"charge": 0, "method": "HSE06", "net_spin_μB": 1, "structure": "One Li lies 1.20 Å beyond the sheet's outer plane of atoms, in line with a site of S on the sheet's far side along the normal, with 3 S at 2.39 Å and 3 Hf at 3.45 Å.", "Bader_charges_e": ["Li +0.90"], "electrons_spread_over_the_cell": 1, "one_electron_levels_in_the_gap_eV": {"HSE06": [], "r²SCAN+rVV10 with spin–orbit coupling": []}, "nearest_atoms": ["Li 0.00 0.00 2.55", "S 1.79 1.04 1.37", "S 0.00 -2.07 1.36", "S -1.80 1.04 1.36", "Hf -1.86 -1.07 -0.16", "Hf 1.85 -1.07 -0.16", "Hf 0.00 2.14 -0.16"], "next_states_found": [{"higher_by_eV": {"HSE06": 0.08}, "net_spin_μB": 1, "structure": "One Li lies 1.34 Å beyond the sheet's outer plane of atoms, in line with a site of Hf along the normal, with 3 S at 2.44 Å and 1 Hf at 3.03 Å."}]}], "lowest_neutral_shapes_of_the_search": [{"method": "r²SCAN+rVV10, roughly, in the small cell", "above_the_lowest_eV": 0.0, "net_spin_μB": 1, "structure": "One Li lies 1.22 Å beyond the sheet's outer plane of atoms, in line with a site of S on the sheet's far side along the normal, with 3 S at 2.40 Å and 3 Hf at 3.46 Å."}, {"method": "r²SCAN+rVV10, roughly, in the small cell", "above_the_lowest_eV": 0.08, "net_spin_μB": 1, "structure": "One Li lies 1.36 Å beyond the sheet's outer plane of atoms, in line with a site of Hf along the normal, with 3 S at 2.44 Å and 1 Hf at 3.03 Å."}], "run_times": ["r²SCAN+rVV10 single point in our DFT code (36 atoms): 14 s on 4 vCPUs (AMD EPYC).", "r²SCAN+rVV10 rough relaxations of the search, up to eight in turn, in our DFT code, 15 runs (37 atoms): 75 to 10,521 s each on 4 vCPUs (AMD EPYC, Intel Xeon).", "relaxations with a learned potential, and not DFT (37 atoms): 11 s on one shared H100.", "relaxations with the learned potential PET-MAD, and not DFT (37 atoms): 96 s on 16 vCPUs (AMD EPYC).", "r²SCAN+rVV10 single point in our DFT code, 4 runs (108 to 109 atoms): 43 to 240 s each on 16 vCPUs (AMD EPYC, AMD EPYC 9755).", "r²SCAN+rVV10 relaxation in our DFT code, 9 runs (109 atoms): 191 to 1,817 s each on 16 vCPUs (AMD EPYC, AMD EPYC 9755, Intel Xeon).", "HSE06 single point in our DFT code (108 atoms): 17 s on one H200.", "HSE06 relaxation in our DFT code, 4 runs (109 atoms): 13 to 21 s each on one H100.", "HSE06 search for a lower electronic state in our DFT code, 4 runs (109 atoms): 43 to 60 s each on one H100.", "r²SCAN+rVV10 search for a lower electronic state in our DFT code, 4 runs (109 atoms): 332 to 1,093 s each on 16 vCPUs (Intel Xeon).", "screened hybrid single point in our DFT code (108 atoms): 38 s on one H200.", "screened hybrid single point with a search for a lower electronic state in our DFT code, 2 runs (109 atoms): 58 to 157 s each on one H100.", "rev-vdW-DF2 single point in our DFT code (108 atoms): 30 s on 16 vCPUs (AMD EPYC).", "rev-vdW-DF2 relaxation with a search for a lower electronic state in our DFT code, 2 runs (109 atoms): 107 to 260 s each on 16 vCPUs (Intel Xeon).", "r²SCAN+rVV10 spin–orbit single point in our DFT code (108 atoms): 22 s on one H100.", "r²SCAN+rVV10 spin–orbit single point with a search for a lower electronic state in our DFT code, 2 runs (109 atoms): 22 to 44 s each on one H100.", "r²SCAN+rVV10 single point in our DFT code (192 atoms): 13 s on one H200.", "r²SCAN+rVV10 relaxation in our DFT code, 2 runs (193 atoms): 17 to 27 s each on one H100."]}